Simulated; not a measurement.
{"material": "amorphous SiO₂/largely crystalline HfO₂ with an oxide layer of 75% Gd and 25% Be", "family": "dipole layers between amorphous silica and largely crystalline hafnia", "design": {"dopant": "Be", "codopant": "Gd", "share": 75}, "added_cations_1e14_per_cm2": {"Be": 1.81, "Gd": 5.44}, "method": "Learned potentials made this structure. NEP89 quenched the two films, and PET-MAD relaxed them, and then, with every mass set to 25 u, melted the middle of the stack at 5000 K, held it at 3200 K for 4.5 ps, cooled it to 1400 K in 9 ps and then to 100 K, and relaxed it. r²SCAN in VASP at 420 eV (PAW, Γ point, dipole correction) then relaxed it for up to 12 steps, towards 0.12 eV/Å. Atoms tagged 0 stayed where the potentials put them, and those tagged 2 moved as one body. A threshold shift is the vacuum step of a blank, which is the same stack with a layer of HfO₂, less this stack's. The learned potential is poor for open 4f shells, so it melted Y in place of Gd, and only the DFT relaxation tells the two apart. There Gd is trivalent, with its 4f electrons held in the core, so their levels are left out of the gap. Our DFT code has no PAW file of Eu, Gd or Yb with 4f in the core, so VASP calculated these cells. The undoped ones are our DFT code's.", "check_against_measurements": "This method missed its check: for six elements, differences between mean shifts were 0.32 V off, where 0.25 was allowed and predicting no change gives 0.44. That supports a large change's direction, and not its size. The other quantities are unchecked. No measured shift was compared for Be. Measured with Gd alone, in other stacks: about −0.35 V from a cap of unknown dose, though +0.11 V without the gate's silicon overlayer (Caraveo-Frescas et al., Applied Physics Letters, 2012).", "limits": "There is no silicon channel, gate metal or fixed charge, and the layer was put at the interface by hand. The potentials have no explicit long-range electrostatics. PET-MAD's energies favour large dipoles more than r²SCAN's do, so it probably exaggerates differences between layers. The slab's free faces can set its gap. The melt's height is fixed by an assumed volume for each oxide, which the added thickness mostly repeats.", "note": "This is one small glass. Its step scatters from glass to glass by 0.6 to 1.2 V, depending on the layer, so only the mean of many is a prediction. A state's shares are of its weight inside VASP's PAW spheres, and another division would give other shares.", "zero_of_the_shifts": "The blank only adds HfO₂ to HfO₂, which should shift nothing, yet its vacuum step lies 0.26 ± 0.05 V from that of the stack with no layer, for an unknown cause. So the zero of these shifts is unsure by about that much, and those from the blank were mostly more negative than the measured ones.", "threshold_shift_of_all_cells_V": {"mean": -0.339, "standard_error": 0.062, "cells": 125, "mean_from_the_stack_with_no_layer": -0.072}, "r2SCAN": {"vacuum_step_hafnia_less_silica_eV": -2.259, "slab_gap_eV": 3.758, "highest_filled_state_shares": {"O": 0.95, "Si": 0.01, "Hf": 0.01, "Gd": 0.04, "Be": 0.0}, "lowest_empty_state_shares": {"O": 0.15, "Si": 0.0, "Hf": 0.85, "Gd": 0.0, "Be": 0.0}, "threshold_shift_V": 0.619, "largest_force_left_eV_per_angstrom": 0.085, "dopants": {"Be": {"effective_coordination_number": 3.48, "oxygen_bond_angstrom": 1.585, "share_of_its_oxygens_on_Si": 0.43, "share_of_its_oxygens_on_Hf": 0.29}, "Gd": {"effective_coordination_number": 5.36, "oxygen_bond_angstrom": 2.292, "share_of_its_oxygens_on_Si": 0.58, "share_of_its_oxygens_on_Hf": 0.46}}, "Si_O_Si_bridges": 40, "oxygens_on_one_Si": 16, "O_O_bonds": 0}, "HSE06_on_that_structure": {"slab_gap_eV": 4.92}, "structure_from_the_learned_potentials": {"cell_angstrom": [10.5, 10.5, 29.0], "elements": "O O Si O Si O Si O O O O Si O Si O O Si O O O O O O Si O O O O Si O O O Si Si Si O O Si O O Si O Si O O Si Si O O Si O Si Si O Si Si O O O O O O O O O O O Si O O Si Si O O Hf Hf O O O Hf Hf O O O O Hf Hf O Hf O Hf Hf O O O O O O O Hf Hf O O O O O O O O O Hf Hf O O O Hf Hf O O Hf O Hf O O O O Hf O Hf Hf O Hf Hf O O O O O Hf O Hf O O O Gd Gd Gd O Be O O O Gd O O O O O O Be O Gd Gd", "tags": "0000110011101101010100000011000010000101101100111010111101000110010010101112212211121221222121112122111121111221121212222122211122211222121212211111111111111111111", "positions_angstrom": [[2.664, 7.051, 7.565], [5.564, 3.476, 8.036], [6.219, 0.589, 7.066], [2.446, 10.055, 8.976], [5.084, 4.246, 11.892], [5.906, 0.377, 10.522], [6.163, 3.412, 6.536], [1.375, 8.033, 5.532], [9.539, 9.342, 17.6], [6.668, 6.771, 10.152], [8.339, 10.259, 10.34], [8.824, 4.387, 7.354], [4.851, 5.868, 11.871], [7.991, 3.207, 11.895], [7.292, 1.156, 8.178], [0.44, 6.337, 12.11], [5.41, 6.345, 6.042], [4.072, 7.226, 9.844], [6.736, 7.254, 5.733], [0.33, 10.384, 10.131], [0.376, 8.959, 7.784], [8.032, 5.595, 8.034], [9.531, 3.603, 8.594], [0.558, 3.048, 8.616], [3.46, 4.846, 8.614], [6.916, 9.828, 6.332], [8.18, 2.556, 13.391], [7.748, 2.257, 10.609], [0.179, 8.973, 6.185], [4.008, 6.889, 5.348], [3.392, 2.081, 8.636], [5.607, 4.732, 5.718], [7.098, 5.238, 16.126], [7.649, 8.38, 6.524], [3.836, 6.4, 8.492], [9.908, 4.815, 6.213], [5.872, 1.86, 6.069], [9.214, 9.797, 15.965], [5.21, 6.528, 7.641], [1.128, 7.918, 10.061], [9.685, 10.166, 11.254], [7.77, 8.082, 8.134], [5.282, 7.131, 10.927], [9.278, 6.79, 9.999], [9.162, 8.438, 5.886], [3.307, 0.58, 8.014], [7.932, 6.807, 9.122], [9.757, 8.64, 11.807], [8.493, 5.253, 15.34], [0.934, 4.253, 6.108], [4.329, 3.401, 13.023], [4.21, 3.451, 8.9], [7.306, 0.892, 9.855], [3.797, 0.267, 11.985], [1.064, 9.293, 9.208], [5.28, 10.196, 11.898], [0.987, 2.714, 5.486], [4.499, 3.483, 10.518], [1.383, 4.032, 7.637], [1.86, 5.415, 5.474], [4.829, 0.07, 7.762], [1.027, 3.028, 10.17], [9.932, 0.71, 12.418], [2.594, 0.757, 6.559], [7.766, 3.491, 6.554], [9.302, 4.121, 11.668], [0.278, 0.039, 5.679], [2.464, 6.873, 5.945], [5.387, 8.509, 11.794], [0.528, 1.597, 7.868], [10.418, 7.369, 11.023], [1.073, 1.298, 6.338], [7.495, 6.864, 19.773], [7.585, 3.267, 19.274], [3.294, 5.115, 19.507], [2.418, 8.673, 23.231], [0.948, 8.676, 21.838], [6.059, 0.079, 16.209], [8.918, 8.684, 21.63], [2.42, 1.671, 23.23], [8.596, 8.689, 19.415], [10.046, 10.331, 19.977], [3.817, 9.204, 15.12], [1.272, 10.424, 23.652], [10.188, 1.632, 18.05], [2.419, 5.169, 23.228], [10.336, 3.422, 22.115], [2.092, 1.248, 14.177], [7.673, 5.174, 23.215], [3.717, 6.922, 23.601], [5.082, 6.923, 22.125], [3.535, 1.61, 19.556], [3.716, 10.422, 23.606], [4.824, 3.407, 20.018], [2.22, 6.856, 19.706], [0.276, 6.432, 15.99], [8.919, 1.673, 21.633], [9.961, 4.969, 17.855], [0.951, 5.172, 21.832], [5.08, 10.423, 22.128], [5.978, 6.932, 18.349], [8.218, 8.8, 15.252], [4.798, 10.372, 19.97], [4.748, 6.94, 20.001], [3.665, 8.677, 21.645], [7.121, 8.588, 18.016], [9.983, 7.055, 19.503], [4.783, 5.165, 18.129], [4.996, 1.718, 18.071], [6.194, 8.674, 21.832], [5.083, 3.422, 22.125], [0.79, 10.396, 18.253], [9.992, 3.498, 20.054], [6.196, 1.671, 21.838], [2.363, 3.211, 19.36], [10.338, 6.924, 22.114], [3.265, 8.58, 19.533], [8.969, 6.926, 23.583], [6.526, 10.421, 23.65], [7.671, 8.675, 23.217], [8.922, 5.175, 21.63], [0.872, 6.745, 17.84], [1.272, 3.423, 23.652], [8.968, 10.426, 23.594], [3.668, 1.67, 21.644], [2.258, 10.464, 19.692], [2.383, 10.387, 15.503], [2.144, 5.23, 17.781], [7.674, 1.672, 23.221], [10.334, 10.426, 22.118], [3.716, 3.419, 23.601], [5.902, 10.251, 18.159], [8.919, 1.731, 19.573], [6.196, 5.174, 21.831], [6.527, 3.427, 23.646], [1.275, 6.921, 23.646], [8.7, 0.846, 15.627], [8.967, 3.425, 23.586], [8.751, 5.152, 19.446], [3.668, 5.169, 21.645], [5.913, 3.513, 18.216], [0.95, 1.674, 21.836], [6.528, 6.925, 23.645], [4.621, 8.583, 18.018], [5.974, 8.76, 14.957], [6.777, 1.625, 14.78], [2.766, 2.115, 12.211], [6.101, 10.49, 13.32], [0.211, 3.496, 11.4], [6.158, 6.572, 16.045], [6.688, 4.153, 12.001], [7.336, 5.299, 17.812], [10.326, 1.757, 14.211], [7.552, 0.231, 19.271], [0.107, 3.739, 15.546], [1.772, 8.629, 17.879], [6.421, 3.693, 16.125], [0.359, 10.037, 15.62], [0.873, 3.327, 12.795], [9.873, 5.126, 16.228], [2.237, 1.034, 17.238], [1.031, 3.312, 17.518], [10.255, 5.107, 13.646]]}, "structure_after_r2SCAN": {"cell_angstrom": [10.5, 10.5, 29.0], "elements": "O O Si O Si O Si O O O O Si O Si O O Si O O O O O O Si O O O O Si O O O Si Si Si O O Si O O Si O Si O O Si Si O O Si O Si Si O Si Si O O O O O O O O O O O Si O O Si Si O O Hf Hf O O O Hf Hf O O O O Hf Hf O Hf O Hf Hf O O O O O O O Hf Hf O O O O O O O O O Hf Hf O O O Hf Hf O O Hf O Hf O O O O Hf O Hf Hf O Hf Hf O O O O O Hf O Hf O O O Gd Gd Gd O Be O O O Gd O O O O O O Be O Gd Gd", "tags": "0000110011101101010100000011000010000101101100111010111101000110010010101112212211121221222121112122111121111221121212222122211122211222121212211111111111111111111", "positions_angstrom": [[2.664, 7.051, 7.565], [5.564, 3.476, 8.036], [6.219, 0.589, 7.066], [2.446, 10.055, 8.976], [5.059, 4.202, 11.889], [5.81, 0.253, 10.309], [6.163, 3.412, 6.536], [1.375, 8.033, 5.532], [9.174, 9.012, 17.174], [6.665, 6.767, 10.168], [8.255, 10.156, 10.312], [8.824, 4.387, 7.354], [4.828, 5.833, 11.908], [7.94, 3.176, 11.8], [7.292, 1.156, 8.178], [0.531, 6.255, 11.948], [5.41, 6.345, 6.042], [4.054, 7.2, 9.856], [6.736, 7.254, 5.733], [0.266, 10.359, 10.077], [0.376, 8.959, 7.784], [8.032, 5.595, 8.034], [9.531, 3.603, 8.594], [0.558, 3.048, 8.616], [3.46, 4.846, 8.614], [6.916, 9.828, 6.332], [8.094, 2.532, 13.285], [7.624, 2.169, 10.586], [0.179, 8.973, 6.185], [4.008, 6.889, 5.348], [3.392, 2.081, 8.636], [5.607, 4.732, 5.718], [6.681, 5.082, 15.685], [7.649, 8.38, 6.524], [3.836, 6.4, 8.492], [9.908, 4.815, 6.213], [5.872, 1.86, 6.069], [8.903, 9.582, 15.555], [5.21, 6.528, 7.641], [1.169, 7.917, 10.019], [9.625, 10.098, 11.187], [7.77, 8.082, 8.134], [5.258, 7.069, 10.924], [9.284, 6.79, 9.959], [9.162, 8.438, 5.886], [3.307, 0.58, 8.014], [7.925, 6.804, 9.112], [9.787, 8.584, 11.764], [8.111, 5.143, 14.99], [0.934, 4.253, 6.108], [4.353, 3.281, 13.0], [4.21, 3.451, 8.9], [7.257, 0.809, 9.804], [3.626, 0.218, 11.709], [1.069, 9.296, 9.187], [5.108, 10.161, 11.656], [0.987, 2.714, 5.486], [4.467, 3.478, 10.517], [1.383, 4.032, 7.637], [1.86, 5.415, 5.474], [4.829, 0.07, 7.762], [1.043, 3.009, 10.164], [9.808, 0.681, 12.314], [2.594, 0.757, 6.559], [7.766, 3.491, 6.554], [9.244, 4.074, 11.517], [0.278, 0.039, 5.679], [2.464, 6.873, 5.945], [5.284, 8.459, 11.8], [0.528, 1.597, 7.868], [10.462, 7.338, 10.945], [1.073, 1.298, 6.338], [7.016, 6.669, 19.288], [7.146, 3.05, 18.749], [2.878, 4.954, 19.021], [1.93, 8.462, 22.706], [0.46, 8.465, 21.312], [5.729, -0.126, 15.767], [8.43, 8.473, 21.105], [1.932, 1.46, 22.705], [8.137, 8.47, 18.944], [9.572, 10.115, 19.498], [3.511, 9.03, 14.689], [0.784, 10.214, 23.126], [9.714, 1.335, 17.582], [1.931, 4.958, 22.703], [9.848, 3.212, 21.59], [1.94, 1.132, 14.017], [7.184, 4.964, 22.69], [3.229, 6.711, 23.075], [4.594, 6.713, 21.6], [3.055, 1.358, 18.977], [3.228, 10.212, 23.081], [4.413, 3.227, 19.509], [1.778, 6.704, 19.255], [-0.091, 6.296, 15.599], [8.431, 1.463, 21.108], [9.461, 4.971, 17.491], [0.463, 4.961, 21.307], [4.592, 10.212, 21.602], [5.506, 6.754, 17.821], [7.969, 8.588, 14.759], [4.326, 10.182, 19.455], [4.293, 6.731, 19.491], [3.176, 8.466, 21.12], [6.686, 8.374, 17.533], [9.542, 6.884, 19.189], [4.315, 4.98, 17.609], [4.605, 1.516, 17.567], [5.706, 8.464, 21.306], [4.595, 3.212, 21.599], [0.361, 10.169, 17.836], [9.56, 3.266, 19.493], [5.708, 1.461, 21.313], [1.988, 3.042, 19.0], [9.849, 6.713, 21.588], [2.828, 8.4, 19.048], [8.481, 6.716, 23.058], [6.038, 10.211, 23.124], [7.183, 8.464, 22.691], [8.434, 4.965, 21.105], [0.422, 6.62, 17.481], [0.784, 3.213, 23.126], [8.479, 10.216, 23.068], [3.18, 1.46, 21.119], [1.777, 10.223, 19.314], [2.134, 10.185, 15.236], [1.642, 5.075, 17.411], [7.186, 1.462, 22.696], [9.846, 10.216, 21.593], [3.228, 3.208, 23.075], [5.479, 10.034, 17.661], [8.421, 1.487, 19.069], [5.708, 4.964, 21.305], [6.039, 3.216, 23.121], [0.786, 6.71, 23.121], [8.367, 0.627, 15.337], [8.479, 3.214, 23.061], [8.203, 4.979, 19.001], [3.18, 4.959, 21.119], [5.443, 3.328, 17.738], [0.462, 1.464, 21.31], [6.04, 6.715, 23.119], [4.185, 8.402, 17.532], [5.703, 8.588, 14.395], [6.488, 1.561, 14.463], [2.651, 2.115, 12.083], [5.937, 10.52, 13.017], [0.168, 3.488, 11.341], [5.745, 6.414, 15.587], [6.662, 4.157, 11.919], [6.85, 5.114, 17.379], [10.13, 1.7, 14.133], [7.105, -0.012, 18.799], [-0.293, 3.641, 15.371], [1.401, 8.454, 17.413], [5.998, 3.557, 15.68], [0.078, 9.92, 15.367], [0.786, 3.315, 12.75], [9.436, 5.007, 15.898], [1.948, 0.83, 17.037], [0.412, 3.201, 17.431], [10.171, 5.146, 13.509]]}, "run_times": ["melt and quench of 2 cells with the learned potential PET-MAD, 64 runs (163 atoms): 2,070 to 7,181 s each on 4 vCPUs (AMD EPYC, Intel Xeon).", "r²SCAN relaxation in VASP, 127 runs (163 atoms): 736 to 7,932 s each on 16 vCPUs (AMD EPYC, Intel Xeon).", "HSE06 single point in VASP, 4 runs (163 atoms): 1,262 to 3,246 s each on 16 vCPUs (AMD EPYC)."]}